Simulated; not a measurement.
{"formula": "Sc2In", "space_group": "P-62m", "property": "plasma frequency and Fermi velocity", "method": {"name": "r²SCAN", "program": "The DFT code and BoltzTraP2 26.3.1", "known_error": "In our tests on 28 metals, its plasma frequencies missed the measured ones by 13% in the median and were mostly too high, most of all in the magnets Fe and FeSn, at 1.7 and 2.6 times the measured."}, "notes": ["BoltzTraP2 interpolated the bands from 100 irreducible k-points. The sums over the Fermi surface are at 300 K, without spin–orbit coupling. The plasma frequency is Drude's, unscreened. All electrons are taken to have one mean free path λ, which isn't calculated. Correlations that make electrons heavier are left out.", "These are the figures of the magnetic order that is given, and can change much with that order.", "The remaining notes are on the crystal's structure and ground state.", "r²SCAN can give a metal moments that are too large, or that the real one lacks, and can choose the wrong order."], "caution": "The crystal's structure or ground state is in some doubt; see the notes after the results.", "structure": {"cell": {"a": 8.343, "c": 3.529}, "sites": [["Sc", "3f", 0.3821, 0, 0], ["Sc", "3g", 0.7153, 0, 0.5], ["In", "1a", 0, 0, 0], ["In", "2d", "1/3", "2/3", 0.5]], "relaxed_in": "r²SCAN", "starting_structure": "a calculated one from the Alexandria database"}, "values": {"plasma_frequency_eV": 2.88, "rms_fermi_velocity_1e5_m_per_s": 3.31, "resistivity_times_mean_free_path_1e-16_ohm_m2": 22.1, "lowest_plasma_frequency_eV": 1.45, "highest_plasma_frequency_eV": 4.54, "resistivity_times_mean_free_path_along_best_axis_1e-16_ohm_m2": 9.66, "resistivity_times_mean_free_path_along_worst_axis_1e-16_ohm_m2": 62.4, "spin_polarisation_of_current_percent": 37}, "ground_state": {"method": "r²SCAN", "program": "dft", "energy_above_hull_meV_per_atom": 58, "magnetic_order": "ferromagnetic"}, "notes_on_the_results": {"notes": ["The plasma frequency is 1.45 eV in the ab plane and 4.54 along c, with a root mean square of 2.88.", "The resistivity times λ is 62.4 × 10⁻¹⁶ Ω m² in the ab plane and 9.66 along c, with a harmonic mean of 22.1.", "The mean plasma frequency is 2.38 eV for the majority spin and 1.62 eV for the minority spin, which add in squares. In these sums the two spins have 0.46 and 0.22 states per eV and atom, with root-mean-square velocities of 3.34 and 3.25 × 10⁵ m/s. With one relaxation time, the current's spin polarisation is 37%, in favour of the majority spin.", "The remaining notes are on the crystal's structure and ground state.", "The crystal lies 58 meV per atom above another structure of this formula, one from the Materials Project in space group P6_3/mmc."]}, "run_times": {"this_property": ["r²SCAN single point with band energies, 3 runs (9 atoms, 504 k-points, spin-polarised): from 23 s (bands at 49 k-points) to 90 s (bands at 320 k-points) on 16 vCPUs, summing to 2.8 min.", "BoltzTraP2, band interpolation and Boltzmann transport, 2 runs (9 atoms): 5 s (17 bands, 49 irreducible k-points) and 7 s (18 bands, 100 irreducible k-points) on 4 vCPUs (Intel Xeon).", "Together these used 45 vCPU-minutes."]}}